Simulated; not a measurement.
{"formula": "LiC5H3O2N4·2H2O", "space_group": "P1", "property": "electronic permittivity and Born charges", "method": {"name": "HSE06 perturbation theory, with the ions held, on the structure from r²SCAN+rVV10", "program": "dft", "known_error": "In our tests of HSE06 on 19 crystals without moments, the electronic permittivity was typically 2% from the measured one, and at worst 35% too low, but no tested crystal was molecular or hydrogen-bonded."}, "notes": ["The indices and the reflectance, at normal incidence, hold well below the gap and above the vibrations, and the polarisability is by Clausius and Mossotti's relation. A single permittivity is a mean over directions, and the single index and the reflectance follow from the mean electronic permittivity. The principal indices are listed lowest first, and the birefringence is their spread.", "Tensors have x along a and y in the plane of a and b, and a Born tensor is that of the atom at its site's listed position, with a row for each direction of the field. An element's sites are numbered in the structure's order.", "The structure's stability wasn't tested in HSE06.", "The remaining notes are on the crystal's structure and ground state.", "The gap in r²SCAN+rVV10 is typically 20 to 30% too narrow, by our tests."], "caution": "Some of these results are doubtful; see the notes after them.", "values": {"electronic_permittivity": 2.69, "refractive_index": 1.64, "principal_refractive_indices": [1.411, 1.722, 1.764], "birefringence": 0.353, "reflectance_below_the_gap": 0.059, "electronic_polarisability_Å3_per_formula_unit": 16.1, "electronic_permittivity_tensor": [[2.5, -0.52, -0.14], [-0.52, 2.64, -0.19], [-0.14, -0.19, 2.93]], "born_charges_e": [{"site": "Li", "mean": 1.12, "tensor": [[0.93, 0.02, -0.08], [0.01, 1.06, -0.07], [-0.09, -0.14, 1.37]]}, {"site": "C1", "mean": 0.98, "tensor": [[0.73, -0.33, -0.36], [-0.47, 0.77, -0.1], [-0.08, -0.42, 1.43]]}, {"site": "C2", "mean": 0.35, "tensor": [[0.38, -0.16, -0.54], [-0.19, 0.18, 0.42], [-0.37, 0.21, 0.5]]}, {"site": "C3", "mean": 1.9, "tensor": [[2.11, -1.52, -0.61], [-1.52, 2.06, 0.21], [-0.68, 0.22, 1.51]]}, {"site": "C4", "mean": 1.82, "tensor": [[0.96, -0.52, -0.23], [-0.58, 1.24, -0.62], [-0.17, -0.87, 3.28]]}, {"site": "C5", "mean": -0.56, "tensor": [[-0.8, 0.82, -0.16], [0.7, -0.91, 0.15], [0.21, -0.22, 0.03]]}, {"site": "O1", "mean": -1.24, "tensor": [[-1.35, 0.34, 0.2], [0.27, -1.1, -0.05], [0.19, -0.07, -1.27]]}, {"site": "O2", "mean": -1.77, "tensor": [[-2.04, 1.27, 0.8], [1.3, -1.9, -0.67], [0.62, -0.37, -1.36]]}, {"site": "O3", "mean": -1.32, "tensor": [[-1.02, 0.1, 0.39], [0.05, -1.07, -0.23], [0.1, -0.41, -1.87]]}, {"site": "O4", "mean": -1.69, "tensor": [[-0.7, -0.02, 0.14], [-0.02, -1.19, 0.5], [0.23, 0.37, -3.18]]}, {"site": "N1", "mean": -0.65, "tensor": [[-0.65, 0.15, 0.34], [0.19, -0.51, -0.24], [0.2, -0.12, -0.8]]}, {"site": "N2", "mean": -1.26, "tensor": [[-0.91, 0.32, 0.39], [0.57, -1.04, 0.05], [-0.19, 0.76, -1.84]]}, {"site": "N3", "mean": -0.8, "tensor": [[-0.8, 0.47, 0.23], [0.55, -0.93, -0.1], [-0.02, 0.23, -0.68]]}, {"site": "N4", "mean": -1.06, "tensor": [[-0.84, 0.4, 0.33], [0.38, -0.8, 0.06], [0.51, -0.05, -1.55]]}, {"site": "H1", "mean": 0.68, "tensor": [[0.83, -0.49, -0.36], [-0.45, 0.66, 0.39], [-0.31, 0.39, 0.54]]}, {"site": "H2", "mean": 0.19, "tensor": [[0.2, 0, 0.03], [0, 0.17, 0], [0.06, 0.02, 0.19]]}, {"site": "H3", "mean": 0.76, "tensor": [[0.99, -0.65, -0.02], [-0.63, 1.12, 0.11], [-0.02, 0.06, 0.17]]}, {"site": "H4", "mean": 0.61, "tensor": [[0.73, 0.13, -0.34], [0.14, 0.29, -0.11], [-0.35, -0.08, 0.81]]}, {"site": "H5", "mean": 0.55, "tensor": [[0.51, -0.26, 0.28], [-0.25, 0.74, -0.31], [0.23, -0.3, 0.39]]}, {"site": "H6", "mean": 0.71, "tensor": [[0.39, -0.04, -0.42], [-0.08, 0.32, 0.26], [-0.1, 0.01, 1.42]]}, {"site": "H7", "mean": 0.69, "tensor": [[0.34, -0.04, 0], [0.04, 0.83, 0.33], [0.02, 0.78, 0.91]]}]}, "structure": {"cell": {"a": 4.434, "b": 5.44, "c": 8.351, "alpha": 105.48, "beta": 103.2, "gamma": 94.7}, "sites": [["Li", "1a", -0.0038, 0.0018, 0.0005], ["C", "1a", 0.1162, 0.6483, 0.5011], ["C", "1a", 0.2314, 0.6192, 0.7643], ["C", "1a", 0.7942, 0.9838, 0.5326], ["C", "1a", 0.93, 0.7681, 0.264], ["C", "1a", 0.9769, 0.822, 0.6062], ["O", "1a", 0.3772, 0.2153, 0.166], ["O", "1a", 0.6456, 0.1468, 0.6044], ["O", "1a", 0.7402, 0.2554, 0.9455], ["O", "1a", 0.8858, 0.7556, 0.1067], ["N", "1a", 0.0528, 0.8007, 0.7713], ["N", "1a", 0.1019, 0.6138, 0.3342], ["N", "1a", 0.2767, 0.5209, 0.6047], ["N", "1a", 0.7877, 0.9469, 0.3617], ["H", "1a", 0.3025, 0.3752, 0.2219], ["H", "1a", 0.3364, 0.5517, 0.8715], ["H", "1a", 0.4111, 0.3791, 0.5733], ["H", "1a", 0.4986, 0.2528, 0.0886], ["H", "1a", 0.6471, 0.0503, 0.2973], ["H", "1a", 0.6917, 0.2129, 0.8187], ["H", "1a", 0.8249, 0.4414, 0.993]], "relaxed_in": "r²SCAN+rVV10", "starting_structure": "a measured one from the Crystallography Open Database"}, "ground_state": {"method": "r²SCAN+rVV10", "program": "dft", "energy_above_hull_meV_per_atom": 81, "magnetic_order": "none"}, "notes_on_the_results": {"notes": ["Those differ slightly, which adds to the error of any difference between the runs, and can by itself fail a check.", "The field's k-mesh was a little too coarse. So HSE06's response is corrected by two thirds of the change that r²SCAN shows from that mesh to a converged one, since HSE06's electronic permittivity changed by about that share in our tests. Uncorrected, the mean electronic permittivity is 2.68.", "The remaining notes are on the crystal's structure and ground state.", "Its volume ends 5% smaller than in the measured structure from which it began. The calculation leaves out thermal and zero-point expansion."]}, "run_times": {"this_property": ["HSE06 single point (21 atoms, 16 k-points): 9 s on 16 vCPUs (AMD EPYC).", "HSE06 DFPT permittivity and Born charges with their ground state (21 atoms, 16 k-points): 4.1 min on 16 vCPUs (AMD EPYC).", "r²SCAN DFPT permittivity and Born charges with their ground state (21 atoms, 16 k-points): 18 s on 16 vCPUs (AMD EPYC).", "r²SCAN DFPT permittivity and Born charges with their ground state (21 atoms, 60 k-points, further k-points of its own for the field's response): 11 s on 16 vCPUs (AMD EPYC).", "Together these used 76 vCPU-minutes."]}}